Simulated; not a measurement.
{"formula": "Na3LiMo2O8·6H2O", "space_group": "R3c", "property": "effective masses", "method": {"name": "r²SCAN without spin–orbit coupling or phonons, as the bare bands' conductivity masses, averaged over each edge's carriers at 300 K", "program": "The DFT code and BoltzTraP2 26.3.1"}, "notes": ["A carrier's mass is the harmonic mean over directions.", "The distance to the next band is the least at one k-point, among the states within 0.1 eV of the edge.", "A density-of-states mass gives the effective density of states at 300 K, and can lie under the conductivity mass where a band isn't parabolic.", "Values are capped at 50 mₑ. A heavier mass is only rough, and the interpolation's noise can make it far too light.", "Coordinates of k are in the reciprocal axes of the conventional cell.", "The remaining notes are on the crystal's structure and ground state.", "In a wide-gap oxide of Ti, V, Nb, Ta, Mo or W, the gap in r²SCAN is typically 0 to 15% below the measured edge of absorption, by our tests."], "caution": "Some of these results are doubtful; see the notes after them.", "values": {"electron_mass_mₑ": "over 50", "electron_masses_by_direction_mₑ": {"in the ab plane": "over 50", "along c": "over 50"}, "electron_density_of_states_mass_mₑ": 33, "effective_density_of_conduction_states_at_300_K_per_cm3": 4.7e+21, "conduction_bottom_at": "zone-boundary point k = (0, 0.5, 1)", "distance_to_the_next_conduction_band_eV": 0.0, "hole_mass_mₑ": 38, "hole_masses_by_direction_mₑ": {"in the ab plane": 35, "along c": 46}, "hole_density_of_states_mass_mₑ": 29, "effective_density_of_valence_states_at_300_K_per_cm3": 3.8e+21, "valence_top_at": "near k = (0.28, 0.24, 0)", "distance_to_the_next_valence_band_eV": 0.0}, "structure": {"cell": {"a": 8.668, "c": 30.86}, "sites": [["Na", "18b", 0.0369, 0.2599, 0], ["Li", "6a", 0, 0, 0.2642], ["Mo", "6a", 0, 0, 0.1467], ["Mo", "6a", 0, 0, 0.3988], ["O", "6a", 0, 0, 0.2029], ["O", "6a", 0, 0, 0.4559], ["O", "18b", 0.068, 0.2186, 0.3802], ["O", "18b", 0.1147, 0.414, 0.2055], ["O", "18b", 0.148, 0.4349, 0.4508], ["O", "18b", 0.1595, 0.4592, 0.2936], ["H", "18b", -0.0271, 0.4171, 0.0912], ["H", "18b", -0.0101, 0.3409, 0.5371], ["H", "18b", 0.0489, 0.4551, 0.4574], ["H", "18b", 0.1342, 0.4326, 0.2369]], "relaxed_in": "r²SCAN", "starting_structure": "a measured one from the Crystallography Open Database"}, "ground_state": {"method": "r²SCAN", "program": "dft", "energy_above_hull_meV_per_atom": 1, "magnetic_order": "none"}, "notes_on_the_results": {"notes": ["The conduction band comes within 0.02 eV of its bottom at a point near k = (0.28, 0.24, 0) too.", "Electrons, whose edge lies at the zone-boundary point k = (0, 0.5, 1): 110 mₑ in the ab plane and 93 along c, with a harmonic mean of 100. Their band comes within 0.02 eV of that edge at a point near k = (0.28, 0.24, 0), where the gap counts as direct. Their density-of-states mass, with all bands and valleys, is 32.9 mₑ. At the edge's own wavevector, the next band lies 0.03 eV higher. Among the states within 0.1 eV of the edge, that vertical distance falls to zero.", "The interpolation failed our checks on a uniform k-mesh of 108 points, so these masses are from one of 245, with any finer points near the band edges."], "on_the_method": {"known_error": "We have no test on bands as narrow as its electrons' and holes', whose masses depend strongly on the functional, and whose real carriers often hop as small polarons."}}, "run_times": {"this_property": ["r²SCAN single point with band energies, 9 runs (64 atoms, 16 k-points): from 12 s (bands at 10 k-points) to 4.5 min (bands at 320 k-points) on 16 vCPUs (AMD EPYC), summing to 20 min.", "r²SCAN single point with band energies, 2 runs (64 atoms, 16 k-points, bands at 1 k-point): 23 s each on 4 vCPUs (AMD EPYC).", "BoltzTraP2, band interpolation and Boltzmann transport, 2 runs (64 atoms, 26 bands): 5 s (21 irreducible k-points) and 6 s (189 irreducible k-points) on 4 vCPUs (AMD EPYC).", "Together these used 5.4 vCPU-hours."]}}